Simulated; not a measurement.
{"material": "amorphous Ge₀.₉Dy₀.₁O₁.₉₅ on 4H-SiC", "family": "amorphous insulators on GaN and silicon carbide", "design": {"channel": "4H-SiC", "host": "Ge", "guest": "Dy", "share": 0.1, "nitrogen": 0}, "what": "band alignment of amorphous Ge₀.₉Dy₀.₁O₁.₉₅ on 4H-SiC(0001)", "method": "The line-up is the mean of 10 stacks in r²SCAN, and the insulator's edges are the median of 6 vibrating cells in dielectric-dependent PBE0. All were quenched with the learned potential PET-MAD. The channel's edges are HSE06's, with spin–orbit coupling. The code is our DFT code, but for the channel's lattice and spin–orbit shift and the permittivity, which are VASP's. The interfaces are abrupt, with no interlayer. A stack has a gap if r²SCAN gives it over 0.3 eV at its one k-point. The others are averaged in, and the barriers are unsound if they are the majority. The optical permittivity is from r²SCAN in VASP.", "check_against_measurements": {"summary": "Barriers for holes were compared with 18 photoemission values from three groups, mostly of simple oxides on GaN. A change of insulator within one group's values was 0.63 eV off, against 1.03 eV for predicting no change, but among the metal oxides alone it was hardly better than predicting no change. Barriers for electrons failed the same check (1.6 eV off, no better than no change), and oxynitrides, the interface's own dipole and the other properties are unchecked.", "properties": {"barrier for holes": {"bar": "missed, with an error in a change of 0.63 eV, where 0.5 was allowed and predicting no change gives 1.03", "least_change_taken_as_resolved": "0.65 eV"}}, "failed": {"barrier for electrons": "an error in a change of 1.63 eV, against a bar of 0.50 and 1.60 for predicting no change"}}, "known_limit": "Against 12 measured cases on GaN and SiC, ten of this method's conduction edges were within about 0.8 eV, as often high as low. MgO's was about 3 eV too low, and that of an oxide of Al and Ti 1.5 eV too high. So a change in the barrier for electrons between insulators was no better than predicting none. Where our DFT code holds a lanthanide's 4f shell in the core, it uses pslibrary's PAW files with an added f projector. That projector was set by agreement with VASP, so a repeat in VASP isn't wholly independent.", "caveats": ["The learned potential treated Dy as Y. DFT has Dy with its 4f shell in the core, so the edges leave out any 4f levels.", "By our own rule, a cell is partly crystallised if its cations' strongest Bragg peak is over half a perfect crystal's. Glassy ones have 0.15 to 0.4 of it, and some lie between.", "The hybrid's gaps of these glasses can miss those of real films by about 2 eV either way. Silica's is 9.9 eV against a measured 8.9 (Afanas'ev and Stesmans, 2000), and MgO's barriers on GaN are 2.3 eV for holes and 0.1 for electrons, against a measured 1.2 and 2.8 (Supardan and colleagues, 2019)."], "percent_of_stacks_with_a_gap": 70.0, "channel_gap_ev": 3.137, "values": {"electron_barrier_ev": 0.135, "hole_barrier_ev": 2.951, "insulator_gap_ev": 6.223, "density_g_cm3": 4.085, "optical_permittivity": 2.72}, "standard_errors_of_sampling": {"electron_barrier_ev": 0.216, "hole_barrier_ev": 0.225, "insulator_gap_ev": 0.145, "density_g_cm3": 0.071, "optical_permittivity": 0.046}, "partly_crystallised_but_counted_with_the_rest": {"stacks": "0 of 10", "cells_of_the_glass": "0 of 6"}, "definitions": "The barrier for holes is the channel's valence edge less the insulator's, and that for electrons is the insulator's conduction edge less the channel's. By our own rule, the glass's valence edge passes over one filled level for every 20 anions, which in oxides usually puts it 0.2 to 0.7 eV under the highest, and with nitrogen can put it further. Its conduction edge passes over up to as many empty levels that are spread over fewer than ten atoms.", "run_times": ["r²SCAN and HSE06 on the channel's crystal in our DFT code (8 atoms): 8 s on 16 vCPUs (Intel Xeon).", "melt, quench and vibrations of the glass with PET-MAD, 6 runs (112 atoms): 1,043 to 1,981 s each on 4 vCPUs (AMD EPYC, Intel Xeon).", "r²SCAN relaxation of the glass in our DFT code, 6 runs (112 atoms): 235 to 755 s each on 16 vCPUs (Intel Xeon).", "levels of the glass in our DFT code, once with HSE06 and twice with dielectric-dependent PBE0, 6 runs (112 atoms): 383 to 974 s each on 16 vCPUs (AMD EPYC, Intel Xeon).", "melt and quench of the insulator on the channel with PET-MAD, 10 runs (286 atoms): 770 to 3,437 s each on 16 vCPUs (AMD EPYC, Intel Xeon).", "r²SCAN relaxation of the stack in our DFT code, 10 runs (382 atoms): 250 to 632 s each on 16 vCPUs (AMD EPYC, Intel Xeon)."]}